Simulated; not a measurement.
{"material": "amorphous SiO₂/largely crystalline HfO₂ with an oxide layer of Sr", "family": "dipole layers between amorphous silica and largely crystalline hafnia", "design": {"dopant": "Sr", "codopant": null, "share": 50}, "added_cations_1e14_per_cm2": {"Sr": 7.26}, "method": "Learned potentials made this structure. NEP89 quenched the two films, and PET-MAD relaxed them, and then, with every mass set to 25 u, melted the middle of the stack at 5000 K, held it at 3200 K for 4.5 ps, cooled it to 1400 K in 9 ps and then to 100 K, and relaxed it. r²SCAN at 500 eV (PAW, Γ point, dipole correction) then relaxed it for up to 12 steps, towards 0.12 eV/Å. Atoms tagged 0 stayed where the potentials put them, and those tagged 2 moved as one body. The undoped stacks' and crystalline oxides' values were calculated beforehand in the DFT code, with the same PAW files. A threshold shift is the vacuum step of a blank, which is the same stack with a layer of HfO₂, less this stack's.", "check_against_measurements": "This method missed its check: for six elements, differences between mean shifts were 0.32 V off, where 0.25 was allowed and predicting no change gives 0.44. That supports a large change's direction, and not its size. The other quantities are unchecked. Measured with Sr alone, in other stacks: the most negative of five caps of unknown dose (Kirsch et al., Applied Physics Letters, 2008), whose shifts were 0.25 to 0.6 V in size (Sivasubramani et al., VLSI Symposium 2007).", "limits": "There is no silicon channel, gate metal or fixed charge, and the layer was put at the interface by hand. The potentials have no explicit long-range electrostatics. PET-MAD's energies favour large dipoles more than r²SCAN's do, so it probably exaggerates differences between layers. The slab's free faces can set its gap. The melt's height is fixed by an assumed volume for each oxide, which the added thickness mostly repeats.", "note": "This is one small glass. Its step scatters from glass to glass by 0.6 to 1.2 V, depending on the layer, so only the mean of many is a prediction. A state's shares are as the DFT code divides it among the atoms, and another division would give other shares.", "zero_of_the_shifts": "The blank only adds HfO₂ to HfO₂, which should shift nothing, yet its vacuum step lies 0.26 ± 0.05 V from that of the stack with no layer, for an unknown cause. So the zero of these shifts is unsure by about that much, and those from the blank were mostly more negative than the measured ones.", "threshold_shift_of_all_cells_V": {"mean": -1.185, "standard_error": 0.085, "cells": 127, "mean_from_the_stack_with_no_layer": -0.909}, "r2SCAN": {"vacuum_step_hafnia_less_silica_eV": -0.585, "slab_gap_eV": 4.18, "highest_filled_state_shares": {"O": 0.95, "Si": 0.0, "Hf": 0.04, "Sr": 0.01}, "lowest_empty_state_shares": {"O": 0.67, "Si": 0.2, "Hf": 0.03, "Sr": 0.1}, "threshold_shift_V": -0.391, "largest_force_left_eV_per_angstrom": 0.098, "dopants": {"Sr": {"effective_coordination_number": 5.36, "oxygen_bond_angstrom": 2.499, "share_of_its_oxygens_on_Si": 0.41, "share_of_its_oxygens_on_Hf": 0.66}}, "Si_O_Si_bridges": 44, "oxygens_on_one_Si": 8, "O_O_bonds": 0}, "structure_from_the_learned_potentials": {"cell_angstrom": [10.5, 10.5, 29.0], "elements": "O O O O O O Si O Si Si Si O O O O O Si Si Si O O O O O O Si Si Si O O O Si O O O O Si O O O O Si O O O O Si Si O O Si Si O O Si O O O O O Si Si Si Si O O O Si O O O Si O O Hf O O Hf O Hf O O O Hf O Hf O O O O Hf O Hf Hf Hf Hf O O O O O O Hf O O O Hf O Hf O O O O Hf O O Hf Hf O O O Hf O O Hf O Hf O O O Hf Hf O O O Hf Hf O O O O Hf O O O Sr O O Sr O Sr Sr O O Sr O O Sr Sr Sr", "tags": "1011100110110100010100100110001000010111100100001000111100111110010101012111221222212211122121112112112221111211222212122112211221112212211122211111111111111111", "positions_angstrom": [[7.722, 2.403, 10.024], [5.072, 6.774, 6.476], [5.397, 6.498, 10.142], [7.569, 4.483, 11.4], [0.779, 8.205, 12.009], [7.881, 7.636, 6.139], [1.552, 8.604, 6.481], [6.659, 8.599, 11.014], [4.643, 5.178, 9.539], [4.148, 9.952, 6.314], [7.683, 9.867, 11.238], [3.652, 4.522, 10.634], [2.979, 3.093, 6.383], [3.441, 10.47, 13.066], [3.766, 5.393, 8.206], [9.77, 1.144, 8.571], [4.413, 2.364, 6.615], [7.897, 0.542, 13.945], [8.202, 1.289, 8.974], [5.894, 4.147, 9.325], [1.189, 4.68, 7.965], [5.832, 3.13, 6.307], [1.139, 0.393, 11.991], [2.469, 7.542, 7.346], [9.342, 5.638, 5.418], [1.812, 7.061, 11.252], [2.81, 0.766, 11.86], [9.357, 4.074, 5.864], [6.7, 7.83, 8.33], [0.802, 9.751, 7.345], [1.11, 6.609, 9.855], [0.252, 5.694, 8.826], [4.373, 0.968, 5.766], [9.897, 6.681, 7.826], [2.63, 5.498, 5.883], [8.118, 6.736, 10.204], [3.447, 0.871, 8.768], [5.464, 2.944, 11.625], [0.581, 9.7, 9.795], [3.826, 4.433, 13.265], [9.486, 5.816, 12.361], [7.42, 2.819, 6.587], [1.883, 1.278, 8.585], [1.774, 5.822, 12.338], [0.444, 3.66, 5.777], [4.423, 2.023, 8.203], [1.805, 4.212, 6.508], [0.62, 0.262, 8.584], [8.732, 1.901, 13.782], [3.784, 10.035, 7.906], [9.432, 7.019, 6.286], [6.34, 7.835, 6.753], [7.07, 0.117, 12.545], [9.775, 4.835, 9.833], [6.705, 7.398, 9.87], [3.184, 7.779, 11.078], [8.34, 2.939, 5.178], [7.462, 1.465, 7.52], [3.465, 6.919, 14.096], [3.53, 0.537, 10.38], [3.959, 3.564, 11.917], [8.792, 5.482, 10.979], [2.693, 5.572, 13.708], [3.541, 6.37, 6.931], [8.438, 3.956, 7.263], [7.712, 10.447, 9.734], [2.795, 9.296, 5.609], [6.641, 3.452, 10.595], [5.598, 9.187, 6.189], [9.233, 9.638, 11.674], [0.24, 7.899, 5.742], [0.324, 9.614, 11.356], [7.911, 3.091, 21.803], [7.731, 7.577, 15.238], [2.588, 6.525, 19.588], [1.583, 6.786, 17.787], [7.91, 10.092, 21.804], [4.072, 1.338, 22.301], [3.884, 8.356, 20.202], [1.407, 6.586, 23.396], [7.954, 1.34, 23.761], [10.439, 6.588, 22.002], [10.438, 3.088, 22.004], [7.812, 3.347, 19.65], [2.701, 4.837, 23.772], [1.407, 3.086, 23.396], [1.36, 8.16, 19.835], [6.233, 10.298, 18.588], [6.85, 0.622, 15.242], [7.954, 4.839, 23.759], [6.661, 3.086, 23.39], [6.617, 8.254, 20.14], [9.324, 4.838, 22.288], [2.588, 3.216, 19.696], [5.119, 4.649, 18.243], [7.823, 9.908, 19.683], [0.261, 1.337, 23.816], [8.93, 3.134, 18.06], [0.581, 8.621, 16.125], [5.515, 1.336, 23.822], [10.339, 1.798, 16.261], [3.54, 3.429, 17.893], [1.407, 10.086, 23.396], [0.26, 4.838, 23.818], [2.661, 6.59, 21.814], [6.714, 5.182, 19.378], [7.82, 6.1, 16.511], [9.036, 4.912, 20.233], [2.452, 9.919, 19.705], [10.437, 10.087, 22.005], [7.052, 7.591, 17.82], [0.781, 10.21, 18.547], [5.185, 10.087, 22.009], [6.661, 6.586, 23.389], [2.702, 1.34, 23.773], [5.514, 8.336, 23.821], [5.246, 8.451, 18.571], [9.324, 1.337, 22.289], [8.756, 1.298, 19.993], [2.659, 3.092, 21.813], [7.912, 6.591, 21.803], [8.006, 6.7, 19.677], [1.607, 5.044, 14.787], [2.702, 8.339, 23.77], [4.074, 8.337, 22.299], [9.217, 8.395, 20.016], [7.33, 9.281, 16.261], [5.514, 4.837, 23.821], [7.953, 8.338, 23.758], [9.308, 6.547, 17.949], [0.164, 8.212, 18.077], [10.073, 1.324, 18.134], [0.26, 8.336, 23.818], [5.185, 3.087, 22.009], [3.497, 9.61, 18.054], [6.661, 10.086, 23.391], [9.325, 8.337, 22.288], [1.031, 2.361, 18.869], [6.181, 2.844, 18.554], [5.4, 8.968, 16.421], [5.186, 6.586, 22.007], [4.072, 4.836, 22.3], [2.659, 10.093, 21.814], [1.474, 4.892, 19.636], [6.263, 4.864, 16.552], [0.532, 4.579, 17.279], [2.822, 2.401, 12.036], [4.009, 4.809, 20.15], [4.669, 8.481, 12.673], [8.802, 9.792, 14.496], [10.282, 3.887, 13.534], [4.634, 1.21, 17.587], [3.486, 1.279, 20.048], [4.254, 6.602, 18.173], [9.932, 7.366, 14.123], [8.742, 9.951, 17.737], [9.096, 4.971, 15.485], [0.56, 0.167, 14.814], [7.802, 2.85, 15.975], [3.059, 7.838, 16.211]]}, "structure_after_r2SCAN": {"cell_angstrom": [10.5, 10.5, 29.0], "elements": "O O O O O O Si O Si Si Si O O O O O Si Si Si O O O O O O Si Si Si O O O Si O O O O Si O O O O Si O O O O Si Si O O Si Si O O Si O O O O O Si Si Si Si O O O Si O O O Si O O Hf O O Hf O Hf O O O Hf O Hf O O O O Hf O Hf Hf Hf Hf O O O O O O Hf O O O Hf O Hf O O O O Hf O O Hf Hf O O O Hf O O Hf O Hf O O O Hf Hf O O O Hf Hf O O O O Hf O O O Sr O O Sr O Sr Sr O O Sr O O Sr Sr Sr", "tags": "1011100110110100010100100110001000010111100100001000111100111110010101012111221222212211122121112112112221111211222212122112211221112212211122211111111111111111", "positions_angstrom": [[7.779, 2.421, 10.013], [5.072, 6.774, 6.476], [5.463, 6.463, 10.132], [7.559, 4.526, 11.374], [0.914, 8.247, 11.952], [7.881, 7.636, 6.139], [1.552, 8.604, 6.481], [6.714, 8.59, 10.984], [4.694, 5.166, 9.506], [4.148, 9.952, 6.314], [7.736, 9.857, 11.21], [3.704, 4.496, 10.585], [2.979, 3.093, 6.383], [3.355, 10.539, 13.079], [3.766, 5.393, 8.206], [9.77, 1.144, 8.571], [4.413, 2.364, 6.615], [8.046, 0.759, 13.801], [8.202, 1.289, 8.974], [5.934, 4.124, 9.273], [1.189, 4.68, 7.965], [5.832, 3.13, 6.307], [1.13, 0.449, 11.885], [2.469, 7.542, 7.346], [9.342, 5.638, 5.418], [1.928, 7.129, 11.136], [2.789, 0.814, 11.823], [9.357, 4.074, 5.864], [6.7, 7.83, 8.33], [0.802, 9.751, 7.345], [1.127, 6.621, 9.819], [0.252, 5.694, 8.826], [4.373, 0.968, 5.766], [9.897, 6.681, 7.826], [2.63, 5.498, 5.883], [8.19, 6.736, 10.22], [3.447, 0.871, 8.768], [5.505, 2.891, 11.56], [0.619, 9.67, 9.752], [3.973, 4.416, 13.208], [9.659, 5.701, 12.308], [7.42, 2.819, 6.587], [1.883, 1.278, 8.585], [1.979, 5.91, 12.237], [0.444, 3.66, 5.777], [4.423, 2.023, 8.203], [1.805, 4.212, 6.508], [0.62, 0.262, 8.584], [8.761, 2.15, 13.496], [3.784, 10.035, 7.906], [9.432, 7.019, 6.286], [6.34, 7.835, 6.753], [7.153, 0.163, 12.484], [9.78, 4.806, 9.787], [6.77, 7.368, 9.865], [3.264, 7.889, 10.88], [8.34, 2.939, 5.178], [7.462, 1.465, 7.52], [3.78, 6.981, 13.859], [3.556, 0.551, 10.379], [4.028, 3.548, 11.861], [8.852, 5.449, 10.983], [2.939, 5.658, 13.577], [3.541, 6.37, 6.931], [8.438, 3.956, 7.263], [7.708, 10.447, 9.709], [2.795, 9.296, 5.609], [6.685, 3.462, 10.567], [5.598, 9.187, 6.189], [9.276, 9.582, 11.597], [0.24, 7.899, 5.742], [0.355, 9.614, 11.31], [8.47, 3.263, 21.472], [8.298, 7.731, 15.022], [3.107, 6.701, 19.297], [2.078, 6.95, 17.538], [8.47, 10.264, 21.473], [4.631, 1.51, 21.97], [4.418, 8.538, 19.877], [1.966, 6.759, 23.065], [8.514, 1.512, 23.43], [10.998, 6.761, 21.671], [10.997, 3.26, 21.673], [8.346, 3.51, 19.322], [3.261, 5.009, 23.441], [1.966, 3.259, 23.065], [1.895, 8.364, 19.548], [6.866, 10.396, 18.044], [7.063, 0.848, 15.136], [8.513, 5.011, 23.428], [7.221, 3.258, 23.059], [7.135, 8.473, 19.836], [9.884, 5.01, 21.957], [3.119, 3.358, 19.364], [5.599, 4.8, 17.918], [8.364, 10.073, 19.339], [0.82, 1.509, 23.486], [9.437, 3.267, 17.734], [1.05, 8.693, 15.849], [6.074, 1.508, 23.491], [10.833, 1.981, 15.874], [4.051, 3.563, 17.555], [1.967, 10.258, 23.066], [0.819, 5.01, 23.487], [3.22, 6.762, 21.484], [7.307, 5.364, 18.892], [8.231, 6.271, 16.28], [9.564, 5.072, 19.896], [3.005, 10.108, 19.376], [10.996, 10.259, 21.674], [7.592, 7.791, 17.562], [1.364, 10.41, 18.193], [5.744, 10.259, 21.678], [7.22, 6.758, 23.059], [3.261, 1.512, 23.442], [6.073, 8.508, 23.49], [5.754, 8.593, 18.257], [9.884, 1.51, 21.958], [9.294, 1.461, 19.641], [3.219, 3.264, 21.482], [8.471, 6.763, 21.472], [8.539, 6.872, 19.373], [1.855, 5.245, 14.687], [3.261, 8.511, 23.439], [4.633, 8.509, 21.968], [9.755, 8.578, 19.694], [7.774, 9.45, 16.04], [6.073, 5.009, 23.49], [8.513, 8.51, 23.427], [9.818, 6.73, 17.664], [0.659, 8.406, 17.83], [10.6, 1.494, 17.759], [0.819, 8.508, 23.487], [5.744, 3.259, 21.678], [4.065, 9.798, 17.731], [7.221, 10.258, 23.06], [9.884, 8.509, 21.957], [1.543, 2.555, 18.512], [6.709, 3.01, 18.195], [5.866, 8.939, 16.051], [5.745, 6.758, 21.676], [4.631, 5.009, 21.969], [3.219, 10.265, 21.483], [2.031, 5.052, 19.392], [6.634, 5.079, 16.184], [0.942, 4.778, 17.116], [2.83, 2.442, 12.004], [4.576, 4.952, 19.815], [4.734, 8.662, 12.507], [9.05, 10.098, 14.355], [10.608, 3.792, 13.498], [5.184, 1.359, 17.156], [4.04, 1.449, 19.72], [4.764, 6.769, 17.875], [10.487, 7.165, 14.076], [9.364, 10.073, 17.44], [9.497, 5.082, 15.316], [0.938, 0.154, 14.585], [8.084, 3.068, 15.768], [3.533, 7.99, 15.962]]}, "run_times": ["melt and quench of 2 cells with the learned potential PET-MAD, 64 runs (160 atoms): 2,060 to 5,392 s each on 4 vCPUs (AMD EPYC, Intel Xeon).", "r²SCAN relaxation, 127 runs (160 atoms): 83 to 706 s each on 16 vCPUs (AMD EPYC, Intel Xeon).", "HSE06 single point, 4 runs (160 atoms): 406 to 810 s each on 16 vCPUs (AMD EPYC, Intel Xeon)."]}